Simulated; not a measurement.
{"material": "amorphous Ge₇₅Nb₁₈Bi₇ oxide", "nominal_atomic_percent": {"Bi": 2.29, "Ge": 24.55, "Nb": 5.89, "O": 67.27}, "how_its_cells_were_made": "The learned potential PET-MAD-S 1.6 cooled 6 melts of about 99 atoms (starting temperature 3300 to 3600 K) at 72 to 79 K/ps, with its pressure corrected to DFT's, to 45% of their starting temperature, and then to 300 K in a few ps. VASP, in r²SCAN+rVV10 without spin, then relaxed each glass's atoms and volume at 0 K. Springs kept the hot anions from pairing. So fast a quench leaves more disorder than a real glass has, and the composition may really crystallise or unmix.", "cell": "Number 5 of 6. One cell's values scatter about the glass's.", "atoms_in_the_cell": {"Bi": 2, "Ge": 24, "Nb": 6, "O": 66}, "structure": {"method": "A learned potential's quench, last relaxed in r²SCAN+rVV10 by our DFT code.", "cubic_cell_side_angstrom": 12.339, "positions_angstrom": {"Bi": [[1.59, 8.91, 9.83], [5.79, 3.75, 10.55]], "Ge": [[0.44, 11.44, 7.78], [0.3, 9.05, 1.52], [4.48, 11.38, 3.19], [1.63, 11.89, 2.45], [5.65, 8.22, 12.21], [2.78, 7.38, 0.63], [8.53, 7.05, 2.71], [9.27, 2.78, 5.87], [9.3, 7.94, 10.69], [10.0, 4.96, 7.88], [4.83, 0.04, 8.94], [1.29, 4.87, 0.48], [2.44, 11.31, 5.31], [9.7, 12.31, 6.81], [6.86, 0.73, 11.19], [11.11, 5.51, 10.89], [0.5, 6.54, 3.37], [0.59, 1.75, 0.36], [6.43, 8.02, 4.87], [9.6, 9.62, 0.86], [7.54, 5.75, 0.18], [1.88, 0.01, 10.22], [10.33, 5.51, 4.91], [6.88, 10.88, 1.3]], "Nb": [[6.86, 10.77, 6.6], [9.51, 2.75, 12.31], [7.5, 7.17, 8.04], [5.19, 9.43, 9.18], [7.11, 1.75, 7.86], [3.27, 8.25, 4.05]], "O": [[11.93, 5.39, 4.27], [4.68, 10.93, 10.12], [3.34, 12.22, 2.14], [9.17, 2.71, 1.63], [11.34, 11.78, 6.88], [6.34, 9.22, 1.11], [4.2, 9.66, 3.12], [2.79, 5.71, 0.09], [9.35, 8.04, 1.55], [5.96, 6.84, 8.8], [8.19, 6.7, 11.22], [7.58, 2.85, 6.39], [6.45, 9.78, 5.05], [8.85, 0.86, 8.06], [9.98, 4.61, 11.85], [10.91, 7.26, 11.01], [11.31, 2.08, 12.15], [12.1, 8.06, 2.86], [9.72, 1.14, 5.47], [3.24, 0.65, 9.35], [1.49, 10.18, 2.09], [1.92, 11.82, 6.88], [6.11, 11.68, 2.66], [10.46, 6.04, 6.57], [6.64, 0.2, 9.51], [8.36, 5.46, 8.24], [1.69, 1.16, 11.51], [8.92, 8.09, 9.02], [8.45, 1.39, 11.46], [0.5, 0.59, 1.66], [5.23, 1.54, 8.0], [0.68, 5.74, 1.84], [11.1, 5.1, 9.2], [9.17, 9.47, 11.5], [3.19, 7.43, 2.29], [6.81, 0.21, 6.41], [0.55, 9.76, 8.24], [9.55, 6.82, 4.08], [8.77, 10.81, 6.64], [0.39, 5.09, 11.35], [1.41, 3.2, 0.92], [5.15, 11.03, 7.74], [11.31, 9.98, 0.9], [1.19, 8.14, 0.29], [3.54, 8.69, 8.88], [7.34, 4.1, 11.95], [1.83, 7.0, 4.39], [1.32, 12.01, 4.17], [7.23, 3.01, 9.25], [4.74, 7.53, 4.96], [5.57, 1.89, 11.41], [8.61, 10.84, 1.61], [10.18, 3.33, 7.28], [7.01, 7.67, 3.28], [2.47, 9.55, 5.18], [0.48, 0.16, 9.16], [6.22, 8.77, 10.67], [4.08, 11.84, 4.85], [8.23, 5.61, 1.77], [3.9, 8.31, 12.01], [6.73, 9.21, 7.9], [7.34, 7.23, 6.11], [9.51, 3.99, 4.63], [1.91, 10.7, 10.81], [6.52, 11.68, 12.16], [5.95, 6.54, 0.29]]}}, "density": {"method": "The volume that VASP's r²SCAN+rVV10 gave after the learned potential's quench.", "known_error": "It was 4% from the measured density (root mean square) in 45 oxide glasses and dense films.", "caution": "Some of these results are doubtful; see the notes after them.", "g_per_cm3": 3.34, "notes_on_the_results": {"caution": ["In this cell, 15% of the volume lies over 2.2 Å from any atom, where another cell of this glass has 1%. Such holes can put the density, the conductivity and the dielectric constants far under a dense film's."]}}, "thermal_conductivity": {"method": "Calculated by the harmonic theory of Allen and Feldman, in r²SCAN+rVV10 without spin, by our plane-wave PAW DFT code. That relaxed the cell's atoms again at its volume, to 0.003 eV/Å, and found its force constants by perturbation theory, at 500 eV and Γ. They were interpolated to 4×4×4 wavevectors, with the long-ranged forces of the Born charges. A mode's diffusivity sums its couplings to the others by the heat flux, and we gave that sum's delta function a Gaussian's standard deviation of 1.1 meV, which is four spacings of the lower half of the modes. The modes have Bose–Einstein statistics, and the structure is frozen at every temperature. Anharmonicity, the long free paths of sound waves, any electrons' heat and a film's interfaces are left out.", "known_error": "It usually reads low, and it failed its check on films. For about 55 bulk oxide glasses at room temperature, it gave a median 0.8 of the measured value, and 0.65 to 1.1 for eight in ten. About a quarter of those were measured as diffusivities, which we multiplied by our own heat capacities. For 19 oxide and nitride films the median was 0.8 too, but that range was 0.5 to 1.6, and it predicted the changes between one laboratory's films no better than assuming none. In–Zn and In–Ga–Zn oxides read 0.45 to 0.75, and no oxide of Hf or Zr could be checked. Other temperatures are nearly unchecked, and the cold values can be much lower still, as Si₃N₄'s was at 100 K.", "cautions": ["Some of these results are doubtful; see the notes after them."], "at_300_k_w_per_m_k": 0.403, "along_x_y_and_z_at_300_k_w_per_m_k": [0.421, 0.383, 0.406], "by_temperature_w_per_m_k": {"100 K": 0.258, "150 K": 0.319, "200 K": 0.357, "250 K": 0.383, "300 K": 0.403, "400 K": 0.43, "500 K": 0.447, "600 K": 0.457}, "notes_on_the_results": {"cautions": ["In this cell, some interpolated modes away from Γ are imaginary, and are left out."]}}, "dielectric_response": {"method": "Perturbation theory in r²SCAN+rVV10 by our DFT code, on a shifted 2×2×2 mesh, with the ions' part from the harmonic modes at Γ. One soft mode can dominate that part in a cell.", "known_error": "These weren't themselves checked against measurements. In 356 oxide cells both constants were a median 2% above those of a method in VASP, whose static constant erred by about 25% against measured oxides. That one was 1.6 to 1.8 times too high for five of nine films with much La or Zr, and only 0.4 to 0.6 of the four highest measured constants, those of Nb₂O₅, SrTa₂O₆, LaLuO₃ and a bismuth borate.", "electronic_dielectric_constant": 2.54, "static_dielectric_constant": 6.73, "mean_born_charges_e": {"Bi": 2.9, "Ge": 3.32, "Nb": 4.52, "O": -1.71}}, "run_times": ["r²SCAN+rVV10 relaxation, perturbation theory with a field and Allen–Feldman sums in our DFT code (98 atoms): 1,676 s on 16 vCPUs (AMD EPYC)."]}